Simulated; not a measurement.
{"formula": "La5Pt2Ge5", "space_group": "C2/m", "property": "optical response and colour of a metal", "method": {"name": "r²SCAN", "program": "dft", "known_error": "In our tests on 21 metals, its reflectance near 633 nm missed the measured one by 4 percentage points in the median, but by 19 to 28 in copper, TiN and AuAl₂, and in an earlier test by 38 in VN."}, "notes": ["The spectrum is that of independent particles, without local fields or spin–orbit coupling. The free electrons' damping isn't calculated, but taken as 0.1 eV. The transitions between bands are smeared by 0.1 eV, and their lifetimes, which would smooth peaks and dips, are left out.", "A reflectance is a flat surface's at normal incidence, and the colour is that of its mirror reflection in daylight. They and ε are means over polarisations. The film is free-standing and has that mean ε, and the sunlight is AM1.5G. The sphere is far smaller than the wavelength, and a value for a range is a mean over photon energy.", "r²SCAN misplaces the f levels of La, so the transitions from or to them are unreliable.", "The lowest plasmon is taken as the first energy at which ε₁ rises through zero with an ε₂ under 2, or under 5 if that zero is sharp. The strongest peak of energy loss can lie far higher. Over 8 eV ε₁ often grazes zero, so the plasmon can be many eV wide, and another zero could have counted. Its energy hasn't been tested against measurement."], "structure": {"cell": {"a": 15.762, "b": 4.414, "c": 11.652, "beta": 131.15}, "sites": [["La", "2a", 0, 0, 0], ["La", "4i", 0.1122, 0, 0.4199], ["La", "4i", 0.1981, 0, 0.8202], ["Pt", "4i", 0.3568, 0, 0.7419], ["Ge", "2d", 0, 0.5, 0.5], ["Ge", "4i", 0.2513, 0, 0.3094], ["Ge", "4i", 0.4419, 0, 0.163]], "relaxed_in": "r²SCAN", "starting_structure": "a calculated one from the Alexandria database"}, "values": {"unscreened_plasma_energy_of_free_electrons_eV": 1.94, "least_unscreened_plasma_energy_over_polarisations_eV": 1.53, "polarisation_of_plasmon_and_onset": "in the direction in which the crystal conducts best", "lowest_plasmon_eV": 13.65, "interband_onset_eV": null, "reflectance_percent": {"450 nm": 46, "550 nm": 47, "633 nm": 46, "650 nm": 47}, "permittivity_at_633_nm": {"ε1": 3.9, "ε2": 15}, "interband_ε2": {"0.5 eV": 41, "0.75 eV": 41, "1 eV": 35, "1.25 eV": 28, "1.5 eV": 20, "2 eV": 15, "3 eV": 13, "5 eV": 8.3}, "colour_CIELAB": {"L*": 74, "a*": 0, "b*": 0, "C*": 0}, "sunlight_absorbed_by_an_opaque_piece_percent": 48, "daylight_through_a_10_nm_film_percent": 29, "width_of_hyperbolic_range_eV": 0.0, "absorption_of_a_small_sphere_in_water_um2_per_um3": {"400 to 700 nm": 15, "700 to 1350 nm": 5.8}, "mean_interband_ε2_from_800_to_2500_nm": 33}, "ground_state": {"method": "r²SCAN", "program": "dft", "energy_above_hull_meV_per_atom": 83, "magnetic_order": "none"}, "notes_on_the_results": {"notes": ["The free electrons' plasma energy is 1.94 eV (2.2 along b, 2.0 at 14° from a and 1.5 at 55° from c). The plasmon is given for light polarised in the direction in which the crystal conducts best. That polarisation's ε₁ first rises through zero at 0.49 eV, but with an ε₂ of 35 that is too damped to count as a plasmon. The lowest zero that is sharp, or has little loss, is the plasmon at 13.65 eV.", "For light polarised in the direction in which the crystal conducts best, the ε₂ of the transitions between bands is already over 1 at 0.3 eV, the lowest energy that is looked at, so no onset is given. A clear window, in which it stays under 1 just above the plasmon, is looked for only where the plasmon lies under 5 eV.", "At 633 nm, by axis, ε is −1.4 + 14i at 13° from c, 4.1 + 19i at 28° from a and 8.9 + 13i along b. Depending on the polarisation, the reflectance runs from 41 to 50%, a contrast of 9 points.", "The absorption of a small sphere of it in water has no strong, clear peak between 0.5 and 5 eV, but rises to 58 μm² per μm³ by 5 eV. The sphere's plasmon needs ε₁ near −3.5 and a small ε₂.", "From 0.93 eV to 4.04 eV, ε₁ is negative for one polarisation and positive for another, and that is the widest of several such stretches. But to count as hyperbolic it has to be larger in size than ε₂ in both, and no such range is 0.05 eV wide. Within that stretch it comes nearest at 1.56 eV, where ε is −5.5 + 18i at 15° from c and 4.6 + 15i along b."]}, "run_times": {"this_property": ["r²SCAN single point with independent-particle optics (12 atoms, 225 k-points, 236 bands, k·p interpolation between the k-points): 2.8 min on 16 vCPUs (Intel Xeon)."]}}